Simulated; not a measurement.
{"formula": "Nb5V2Mo5", "space_group": "C2/m", "property": "relaxed structure and formation energy", "method": {"name": "r²SCAN", "program": "dft", "known_error": "On alloys and other crystals with few anions or none in our tests, it missed measured formation enthalpies by 0.05 eV per atom and volumes by 1.5% on average. Its competing phases and elements may have used any of our builds. Put on one zero, their energies agreed within 0.13 meV per atom in nine of ten, but about one magnetic run in fifty ended in another state."}, "notes": ["A learned potential took the relaxation's first steps, and DFT finished it. No distortion of lower symmetry was looked for, except any that an order of spins or orbitals brings, so the crystal may be unstable against one.", "The hull is built from a list of measured and predicted phases of these elements, in the same method. Most of those were relaxed by a learned potential and then loosely by DFT, which in a few left the potential's cell as it was.", "In our tests the cohesive energies of 22 transition metals missed by 0.4 eV per atom on average, and a compound carries its elements' errors in proportion.", "The states at the Fermi level are averaged over about 0.1 eV.", "A label such as Nb1 counts that element's sites, in the structure's order.", "The formation energy is relative to bcc Nb, bcc V and bcc Mo.", "Our list of phases has no other structure of this formula, so none was compared."], "structure": {"cell": {"a": 13.457, "b": 4.464, "c": 7.842, "beta": 124.81}, "sites": [["Nb", "2a", 0, 0, 0], ["Nb", "4i", 0.0862, 0, 0.4204], ["Nb", "4i", 0.1694, 0, 0.838], ["V", "4i", 0.3323, 0, 0.6697], ["Mo", "2d", 0, 0.5, 0.5], ["Mo", "4i", 0.2498, 0, 0.2584], ["Mo", "4i", 0.4185, 0, 0.0857]], "relaxed_in": "r²SCAN", "before_relaxation": {"source": "a calculated one from the Alexandria database", "space_group": "C2/m", "cell": {"a": 13.587, "b": 4.506, "c": 7.869, "beta": 125.29}, "sites": [["Nb", "2a", 0, 0, 0], ["Nb", "4i", 0.0865, 0, 0.4202], ["Nb", "4i", 0.1693, 0, 0.8378], ["V", "4i", 0.3322, 0, 0.669], ["Mo", "2d", 0, 0.5, 0.5], ["Mo", "4i", 0.2502, 0, 0.2585], ["Mo", "4i", 0.4187, 0, 0.0855]]}}, "values": {"formation_energy_eV_per_atom": -0.069, "energy_above_hull_meV_per_atom": 54, "cohesive_energy_eV_per_atom": 5.87, "band_gap_eV": 0.0, "states_at_fermi_level_per_eV_per_atom": 0.72, "unenhanced_sommerfeld_coefficient_mJ_per_K2_per_mol_of_atoms": 1.71, "density_g_per_cm3": 8.98, "volume_Å3_per_atom": 16.12, "magnetic_order": "none", "dimensions_of_bonding": 3, "is_polar": false, "nearest_neighbours_Å": {"V–Mo": 2.69, "Nb–V": 2.72, "Nb–Mo": 2.74}, "neighbours": {"Nb1": "6 Mo (4 at 2.74 and 2 at 2.76 Å), 4 Nb (2 at 2.80 and 2 at 3.18 Å) and 4 V at 3.18 Å", "Nb2": "3 V (1 at 2.72 and 2 at 2.75 Å), 7 Mo (2 at 2.75 and 5 at 3.11 to 3.19 Å) and 4 Nb (3 at 2.79 to 2.82 and 1 at 3.20 Å)", "Nb3": "8 Mo (6 at 2.75 to 2.82 and 2 at 3.21 Å), 5 Nb at 2.79 to 3.18 Å and 1 V at 3.14 Å", "V": "6 Mo (5 at 2.69 to 2.77 and 1 at 3.21 Å), 6 Nb (3 at 2.72 to 2.75 and 3 at 3.14 to 3.18 Å) and 2 V at 3.20 Å", "Mo1": "8 Nb (4 at 2.75 and 4 at 3.21 Å), 4 Mo (2 at 2.76 and 2 at 2.77 Å) and 2 V at 3.21 Å", "Mo2": "3 V (2 at 2.69 and 1 at 2.75 Å), 7 Nb at 2.76 to 3.14 Å and 4 Mo (1 at 2.76, 2 at 3.23 and 1 at 3.24 Å)", "Mo3": "7 Nb (2 at 2.74, 3 at 2.75 and 2 at 3.19 Å), 2 V at 2.75 and 2.77 Å and 5 Mo (1 at 2.77 and 4 at 3.16 to 3.24 Å)"}, "lowest_mixture_of_other_formulas": [{"formula": "NbMo", "space_group": "Pm-3m", "share_of_atoms": 0.667, "formation_energy_eV_per_atom": -0.13, "structure_is_from": "OQMD"}, {"formula": "Nb2V3Mo", "space_group": "R-3m", "share_of_atoms": 0.25, "formation_energy_eV_per_atom": -0.1, "structure_is_from": "Alexandria"}, {"formula": "VMo", "space_group": "Pm-3m", "share_of_atoms": 0.083, "formation_energy_eV_per_atom": -0.13, "structure_is_from": "OQMD"}], "energy_above_that_mixture_meV_per_atom": 54}, "notes_on_the_results": {"notes": ["No lower state came from starting with parallel or opposed spins."]}, "run_times": {"relaxation_and_ground_state": ["The learned potential PET-OMat, first guess at the structure, which DFT may not use (12 atoms): 13 s on 4 vCPUs (AMD EPYC).", "r²SCAN single point, 5 runs (12 atoms): from 13 s (240 k-points, light settings) to 20 s (192 k-points, light settings) on 4 vCPUs (AMD EPYC), summing to 86 s.", "r²SCAN single point, 18 runs: from 7 s (12 atoms, 192 k-points, spin-polarised, light settings) to 39 s (24 atoms, 96 k-points, spin-polarised, light settings) on 16 vCPUs, summing to 5.0 min.", "r²SCAN relaxation, 2 runs (12 atoms): 18 s (225 k-points, 6 steps) and 27 s (540 k-points, 4 steps) on 16 vCPUs (AMD EPYC).", "r²SCAN single point with band energies (12 atoms, 240 k-points, bands at 296 k-points): 21 s on 16 vCPUs (AMD EPYC).", "Together these used 1.7 vCPU-hours."]}}